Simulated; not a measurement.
{"formula": "In5GaSn", "space_group": "Imma", "property": "optical response and colour of a metal", "method": {"name": "r²SCAN", "program": "dft", "known_error": "In our tests on 21 metals, its reflectance near 633 nm missed the measured one by 4 percentage points in the median, but by 19 to 28 in copper, TiN and AuAl₂, and in an earlier test by 38 in VN."}, "notes": ["The spectrum is that of independent particles, without local fields or spin–orbit coupling. The free electrons' damping isn't calculated, but taken as 0.1 eV. The transitions between bands are smeared by 0.1 eV, and their lifetimes, which would smooth peaks and dips, are left out.", "A reflectance is a flat surface's at normal incidence, and the colour is that of its mirror reflection in daylight. They and ε are means over polarisations. The film is free-standing and has that mean ε, and the sunlight is AM1.5G. The sphere is far smaller than the wavelength, and a value for a range is a mean over photon energy.", "The lowest plasmon is taken as the first energy at which ε₁ rises through zero with an ε₂ under 2, or under 5 if that zero is sharp. The strongest peak of energy loss can lie far higher. Over 8 eV ε₁ often grazes zero, so the plasmon can be many eV wide, and another zero could have counted. Its energy hasn't been tested against measurement.", "The remaining notes are on the crystal's structure and ground state.", "r²SCAN puts grey tin, the reference for Sn, about 0.1 eV per atom too far below white tin, the metal (against the real difference in Mehl et al., arXiv:2010.07168). So a metal's formation energy can be about 0.1 eV too high for each Sn atom, as our fit to measured intermetallics also finds, with a wide scatter. That changes its energy above the hull only where elemental Sn is a competing phase."], "structure": {"cell": {"a": 5.319, "b": 10.635, "c": 12.843}, "sites": [["In", "4e", 0, 0.25, 0.0404], ["In", "8h", 0, 0.0732, 0.8334], ["In", "8h", 0, 0.0707, 0.3983], ["Ga", "4c", 0.25, 0.25, 0.25], ["Sn", "4e", 0, 0.25, 0.6179]], "relaxed_in": "r²SCAN", "starting_structure": "a calculated one from the Alexandria database"}, "values": {"unscreened_plasma_energy_of_free_electrons_eV": 6.44, "least_unscreened_plasma_energy_over_polarisations_eV": 5.76, "polarisation_of_plasmon_and_onset": "along a", "lowest_plasmon_eV": 11.55, "interband_onset_eV": null, "reflectance_percent": {"450 nm": 88, "550 nm": 89, "633 nm": 89, "650 nm": 89}, "permittivity_at_633_nm": {"ε1": -41, "ε2": 18}, "interband_ε2": {"0.5 eV": 303, "0.75 eV": 146, "1 eV": 80, "1.25 eV": 52, "1.5 eV": 34, "2 eV": 17, "3 eV": 5.3, "5 eV": 1.2}, "plasmonic_quality_−ε1/ε2_at_633_nm": 2.3, "colour_CIELAB": {"L*": 95, "a*": 0, "b*": 0, "C*": 0}, "sunlight_absorbed_by_an_opaque_piece_percent": 11, "daylight_through_a_10_nm_film_percent": 14, "width_of_hyperbolic_range_eV": 0.0, "absorption_of_a_small_sphere_in_water_um2_per_um3": {"400 to 700 nm": 4.0, "700 to 1350 nm": 0.95}, "mean_interband_ε2_from_800_to_2500_nm": 106}, "ground_state": {"method": "r²SCAN", "program": "dft", "energy_above_hull_meV_per_atom": 94, "magnetic_order": "none"}, "notes_on_the_results": {"notes": ["The free electrons' plasma energy is 6.44 eV (7.2 along a, 6.3 along b and 5.8 along c). The plasmon is given for light polarised along a, where the crystal conducts best. With the transitions between bands, the lowest plasmon lies at 11.55 eV, where that polarisation's ε₁ rises through zero and ε₂, with the free electrons' part, is 0.10.", "For light polarised along a, the ε₂ of the transitions between bands is already over 1 at 0.3 eV, the lowest energy that is looked at, so no onset is given. But it falls under 1 higher up. Counting only energies below 5 eV, it stays there longest from 4.75 eV, and that stretch lasts up to 20 eV, as far as is looked. A clear window, in which it stays under 1 just above the plasmon, is looked for only where the plasmon lies under 5 eV.", "At 633 nm, depending on the polarisation, it reflects 92% along a, 87% along b and 87% along c, a contrast of 5 points.", "The absorption of a small sphere of it in water has no strong, clear peak between 0.5 and 5 eV, but rises to 78 μm² per μm³ by 5 eV. The sphere's plasmon needs ε₁ near −3.5 and a small ε₂."]}, "run_times": {"this_property": ["r²SCAN single point with independent-particle optics (14 atoms, 160 k-points, 80-point k-mesh for the optics, 196 bands, k·p interpolation between the k-points): 2.9 min on 4 vCPUs (Intel Xeon)."]}}